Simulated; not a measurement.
{"formula": "LaCuP", "space_group": "P-6m2", "property": "magnetic ground state among collinear orders", "method": {"name": "r²SCAN", "program": "dft", "known_error": "On metals with no moment on V to Ni or in an f shell in our tests, it told rightly whether a magnet has a net moment or is an antiferromagnet in 4 of 7, gave moments to 7 of 18 that have no magnetic order, and made weak magnets' moments several times too large. Its competing phases and elements may have used any of our builds. Put on one zero, their energies agreed within 0.13 meV per atom in nine of ten, but about one magnetic run in fifty ended in another state."}, "notes": ["The moments are spins alone, and a site's is that within a sphere whose radius is about 0.4 of its atom's shortest bond."], "caution": "Some of these results are doubtful; see the notes after them.", "structure": {"cell": {"a": 4.032, "c": 4.282}, "sites": [["La", "1a", 0, 0, 0], ["Cu", "1d", "1/3", "2/3", 0.5], ["P", "1f", "2/3", "1/3", 0.5]], "relaxed_in": "r²SCAN", "starting_structure": "a calculated one from the Alexandria database"}, "values": {"magnetic_order": "ferromagnetic", "kind_of_order_is_decided_in_this_method": false, "net_moment_μB_per_formula_unit": 0.63, "magnetisation_T": 0.12, "site_moments_μB": {"La": 0.2}, "spin_polarisation_at_fermi_level_percent": -42, "list_of_orders": [{"order": "parallel spins", "energy_meV_per_magnetic_atom": 0}, {"order": "no moments", "energy_meV_per_magnetic_atom": 18.9}]}, "ground_state": {"method": "r²SCAN", "program": "dft", "energy_above_hull_meV_per_atom": 101}, "notes_on_the_results": {"notes": ["By their coarse meshes of k-points, the list's energies can be several meV off.", "The polarisation is averaged over about 0.1 eV, and is negative since it favours the minority spin.", "Another structure of this formula, one from Alexandria in space group P6_3/mmc, lies 15 meV per atom below the crystal.", "The magnetic order is undecided, since a rougher run with opposed spins, which are slight within the atomic spheres, ended near or below parallel spins and wasn't followed up. The values are for the lowest of the other states. DFT often gives a metal weak moments that the real one lacks, so this one's may not be real.", "No state is clearly lower than this one, of those found from seven collinear starts. The list's distances and energies, per La, are from rougher runs with fewer k-points, on the structure relaxed from parallel spins. With the two compared states relaxed and with the full k-points, the best other state lies 18.3 meV per La higher. One rougher run, whose opposed spins are slight within the atomic spheres, ended 1.2 meV per La below parallel spins, and isn't counted among the other states. So parallel spins may lead by less or not at all."]}}